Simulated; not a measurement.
{"formula": "Mo2P3", "space_group": "C2/m", "property": "plasma frequency and Fermi velocity", "method": {"name": "r²SCAN", "program": "The DFT code and BoltzTraP2 26.3.1", "known_error": "In our tests on 28 metals, its plasma frequencies missed the measured ones by 13% in the median and were mostly too high, most of all in the magnets Fe and FeSn, at 1.7 and 2.6 times the measured."}, "notes": ["BoltzTraP2 interpolated the bands from 392 irreducible k-points. The sums over the Fermi surface are at 300 K, without spin–orbit coupling. The plasma frequency is Drude's, unscreened. All electrons are taken to have one mean free path λ, which isn't calculated. Correlations that make electrons heavier are left out."], "caution": "The crystal's structure or ground state is in some doubt; see the notes after the results.", "structure": {"cell": {"a": 12.795, "b": 3.18, "c": 9.301, "beta": 124.77}, "sites": [["Mo", "4i", 0.1439, 0, 0.359], ["Mo", "4i", 0.2492, 0, 0.1319], ["P", "4i", 0.0912, 0, 0.8178], ["P", "4i", 0.3707, 0, 0.4572], ["P", "4i", 0.4022, 0, 0.8785]], "relaxed_in": "r²SCAN", "starting_structure": "a calculated one from the Alexandria database"}, "values": {"plasma_frequency_eV": 2.76, "rms_fermi_velocity_1e5_m_per_s": 3.92, "resistivity_times_mean_free_path_1e-16_ohm_m2": 28.1, "lowest_plasma_frequency_eV": 1.71, "highest_plasma_frequency_eV": 3.94, "resistivity_times_mean_free_path_along_best_axis_1e-16_ohm_m2": 16.5, "resistivity_times_mean_free_path_along_worst_axis_1e-16_ohm_m2": 50.9}, "ground_state": {"method": "r²SCAN", "program": "dft", "energy_above_hull_meV_per_atom": 81, "magnetic_order": "none"}, "notes_on_the_results": {"notes": ["The plasma frequency is 3.94 eV at 9° from the normal to the bc plane, 2.11 at 9° from c and 1.71 along b, with a root mean square of 2.76. On their own k-mesh, these sums have 0.30 states per eV and atom at the Fermi level.", "The resistivity times λ is 16.5 × 10⁻¹⁶ Ω m² at 4° from the normal to the bc plane, 38.1 at 4° from c and 50.9 along b, with a harmonic mean of 28.1.", "The remaining notes are on the crystal's structure and ground state.", "Another structure of this formula, one from OQMD in space group P-6m2, lies 71 meV per atom below the crystal."]}, "run_times": {"this_property": ["r²SCAN single point with band energies, 3 runs (10 atoms, 300 k-points): from 7 s (bands at 128 k-points) to 11 s (bands at 392 k-points) on 16 vCPUs (AMD EPYC), summing to 25 s.", "BoltzTraP2, band interpolation and Boltzmann transport, 2 runs (10 atoms, 6 bands): 3 s (392 irreducible k-points) and 5 s (128 irreducible k-points) on 4 vCPUs (Intel Xeon).", "Together these used 7.2 vCPU-minutes."]}}